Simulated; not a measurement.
{"material": "amorphous SiO₂/largely crystalline HfO₂ with an oxide layer of 75% Yb and 25% Sr", "family": "dipole layers between amorphous silica and largely crystalline hafnia", "design": {"dopant": "Yb", "codopant": "Sr", "share": 25}, "added_cations_1e14_per_cm2": {"Sr": 1.81, "Yb": 5.44}, "method": "Learned potentials made this structure. NEP89 quenched the two films, and PET-MAD relaxed them, and then, with every mass set to 25 u, melted the middle of the stack at 5000 K, held it at 3200 K for 4.5 ps, cooled it to 1400 K in 9 ps and then to 100 K, and relaxed it. r²SCAN in VASP at 420 eV (PAW, Γ point, dipole correction) then relaxed it for up to 12 steps, towards 0.12 eV/Å. Atoms tagged 0 stayed where the potentials put them, and those tagged 2 moved as one body. A threshold shift is the vacuum step of a blank, which is the same stack with a layer of HfO₂, less this stack's. The learned potential is poor for open 4f shells, so it melted Lu in place of Yb, and only the DFT relaxation tells the two apart. There Yb is trivalent, with its 4f electrons held in the core, so their levels are left out of the gap. Our DFT code has no PAW file of Eu, Gd or Yb with 4f in the core, so VASP calculated these cells. The undoped ones are our DFT code's.", "check_against_measurements": "This method missed its check: for six elements, differences between mean shifts were 0.32 V off, where 0.25 was allowed and predicting no change gives 0.44. That supports a large change's direction, and not its size. The other quantities are unchecked. Measured with Sr alone, in other stacks: the most negative of five caps of unknown dose (Kirsch et al., Applied Physics Letters, 2008), whose shifts were 0.25 to 0.6 V in size (Sivasubramani et al., VLSI Symposium 2007). No measured shift was compared for Yb.", "limits": "There is no silicon channel, gate metal or fixed charge, and the layer was put at the interface by hand. The potentials have no explicit long-range electrostatics. PET-MAD's energies favour large dipoles more than r²SCAN's do, so it probably exaggerates differences between layers. The slab's free faces can set its gap. The melt's height is fixed by an assumed volume for each oxide, which the added thickness mostly repeats.", "note": "This is one small glass. Its step scatters from glass to glass by 0.6 to 1.2 V, depending on the layer, so only the mean of many is a prediction. A state's shares are of its weight inside VASP's PAW spheres, and another division would give other shares.", "zero_of_the_shifts": "The blank only adds HfO₂ to HfO₂, which should shift nothing, yet its vacuum step lies 0.26 ± 0.05 V from that of the stack with no layer, for an unknown cause. So the zero of these shifts is unsure by about that much, and those from the blank were mostly more negative than the measured ones.", "threshold_shift_of_all_cells_V": {"mean": -0.468, "standard_error": 0.078, "cells": 127, "mean_from_the_stack_with_no_layer": -0.205}, "r2SCAN": {"vacuum_step_hafnia_less_silica_eV": -0.282, "slab_gap_eV": 4.49, "highest_filled_state_shares": {"O": 0.95, "Si": 0.0, "Hf": 0.05, "Yb": 0.0, "Sr": 0.0}, "lowest_empty_state_shares": {"O": 0.38, "Si": 0.14, "Hf": 0.28, "Yb": 0.17, "Sr": 0.03}, "threshold_shift_V": -0.734, "largest_force_left_eV_per_angstrom": 0.43, "dopants": {"Sr": {"effective_coordination_number": 4.09, "oxygen_bond_angstrom": 2.471, "share_of_its_oxygens_on_Si": 0.71, "share_of_its_oxygens_on_Hf": 0.29}, "Yb": {"effective_coordination_number": 5.41, "oxygen_bond_angstrom": 2.214, "share_of_its_oxygens_on_Si": 0.45, "share_of_its_oxygens_on_Hf": 0.69}}, "Si_O_Si_bridges": 41, "oxygens_on_one_Si": 14, "O_O_bonds": 0}, "structure_from_the_learned_potentials": {"cell_angstrom": [10.5, 10.5, 29.0], "elements": "O Si O O O Si Si Si Si O O Si O O O O Si O O O O O O Si O Si O O O O O Si O O O O Si O O Si O O Si O Si Si O O O Si Si Si Si O Si Si O Si O O O Si Si O O O O O O O O O O Hf O O O Hf Hf Hf O O O Hf O O O O Hf Hf Hf Hf O Hf Hf O O O O O Hf Hf O O O Hf Hf Hf O O O O O O O Hf O O O O O O O Hf O O Hf Hf Hf O O Hf O O O O Hf O O O O O O Hf Yb O O Yb O Yb Yb Sr O O O O Sr O Yb O O Yb O", "tags": "1001110111111100000110001101011101111010101110000101000111010000011100012222111221212111111121221122212122212222111211122112121221112211221122121111111111111111111", "positions_angstrom": [[6.658, 1.765, 10.534], [4.524, 10.298, 5.785], [1.972, 4.996, 6.331], [4.586, 3.587, 10.546], [2.913, 8.262, 11.853], [1.649, 4.47, 12.051], [3.104, 3.962, 6.901], [9.868, 6.636, 12.115], [7.95, 0.907, 11.06], [1.117, 8.842, 9.853], [8.354, 6.25, 12.593], [2.276, 9.37, 10.92], [3.371, 9.623, 15.118], [7.122, 4.333, 10.734], [4.598, 0.019, 7.423], [3.506, 0.895, 5.122], [0.924, 6.164, 6.796], [7.426, 4.479, 6.178], [9.435, 8.549, 8.495], [0.287, 5.319, 12.32], [7.38, 10.112, 11.887], [1.912, 10.171, 6.727], [0.801, 6.593, 8.365], [9.848, 1.529, 6.129], [1.533, 10.393, 11.94], [6.843, 6.732, 12.975], [3.828, 8.836, 5.561], [9.06, 1.715, 11.862], [4.62, 3.964, 6.234], [1.293, 2.942, 12.22], [4.439, 6.239, 9.933], [0.091, 7.722, 9.314], [3.237, 8.404, 8.079], [5.9, 3.03, 12.737], [2.749, 4.943, 13.206], [6.045, 7.226, 11.657], [6.051, 3.151, 11.169], [7.57, 10.186, 7.378], [4.186, 1.794, 15.185], [2.565, 8.672, 6.605], [7.115, 8.196, 13.732], [9.697, 3.078, 6.536], [4.556, 0.191, 15.022], [6.096, 5.727, 14.022], [5.683, 7.254, 10.071], [2.15, 1.126, 6.005], [9.974, 0.565, 7.442], [9.91, 5.659, 6.412], [6.497, 2.114, 6.765], [3.726, 4.803, 9.889], [7.138, 0.727, 6.195], [6.911, 9.812, 13.395], [8.919, 4.444, 6.884], [8.658, 4.427, 8.502], [4.135, 9.626, 8.708], [7.273, 4.943, 9.251], [5.354, 8.74, 9.45], [2.128, 5.496, 14.648], [6.092, 4.233, 8.38], [3.246, 10.305, 9.885], [2.488, 2.455, 6.901], [8.942, 10.105, 8.26], [6.124, 3.7, 6.837], [1.508, 7.546, 6.122], [8.492, 1.073, 5.35], [6.966, 6.546, 9.291], [8.755, 0.312, 9.716], [9.851, 6.975, 10.534], [3.309, 4.565, 8.366], [6.03, 0.002, 5.249], [0.724, 1.404, 5.272], [2.287, 4.856, 10.63], [3.615, 2.87, 22.06], [5.365, 3.986, 22.342], [0.119, 5.396, 21.86], [5.359, 5.357, 23.81], [1.878, 4.247, 20.232], [6.876, 0.595, 19.757], [3.688, 4.873, 19.539], [7.118, 1.403, 23.451], [7.116, 0.147, 21.869], [7.134, 9.688, 18.371], [1.864, 0.107, 23.823], [6.999, 5.245, 19.721], [7.113, 8.12, 22.052], [7.58, 7.102, 19.083], [1.802, 9.883, 20.217], [7.968, 10.351, 14.506], [0.013, 0.452, 19.802], [4.989, 2.099, 17.244], [9.137, 8.364, 18.6], [1.005, 0.531, 16.717], [3.604, 5.397, 21.86], [0.202, 5.26, 19.655], [8.869, 3.985, 22.344], [8.862, 5.36, 23.811], [2.942, 0.669, 17.655], [5.022, 1.257, 19.242], [8.871, 0.108, 23.821], [5.366, 0.108, 23.824], [5.363, 9.238, 22.351], [3.547, 10.292, 19.362], [3.612, 0.146, 21.868], [3.753, 3.463, 18.05], [0.118, 2.87, 22.062], [3.609, 6.648, 23.445], [1.866, 3.988, 22.348], [7.734, 0.174, 16.532], [0.117, 0.148, 21.863], [0.112, 8.122, 22.055], [5.369, 2.55, 23.871], [1.858, 7.8, 23.875], [8.882, 4.378, 20.16], [5.479, 3.98, 20.214], [8.96, 9.476, 20.257], [3.617, 1.401, 23.451], [5.399, 9.4, 20.217], [2.606, 5.89, 18.176], [3.347, 5.028, 15.657], [1.868, 2.55, 23.878], [5.364, 7.798, 23.873], [5.162, 6.372, 19.548], [5.634, 0.146, 16.276], [7.111, 6.651, 23.44], [0.571, 1.836, 18.479], [7.108, 5.396, 21.856], [5.773, 8.054, 18.659], [8.864, 9.238, 22.348], [0.118, 1.399, 23.451], [10.48, 4.385, 17.92], [2.128, 7.1, 14.855], [6.808, 5.543, 16.143], [7.12, 2.871, 22.057], [8.859, 7.8, 23.872], [9.294, 1.412, 16.472], [5.865, 3.649, 16.001], [1.862, 9.238, 22.348], [3.611, 8.121, 22.061], [3.878, 8.652, 18.209], [1.356, 2.143, 15.706], [1.862, 5.358, 23.822], [8.867, 2.551, 23.878], [0.002, 7.08, 19.097], [0.112, 6.652, 23.445], [3.379, 7.187, 16.686], [6.994, 1.747, 17.812], [5.563, 6.996, 16.83], [1.849, 8.961, 13.685], [8.452, 6.328, 15.564], [9.216, 8.195, 14.829], [1.781, 3.795, 16.961], [10.154, 2.671, 14.026], [0.469, 9.655, 15.273], [8.694, 1.525, 19.802], [5.426, 10.365, 13.664], [0.033, 9.806, 18.167], [0.57, 1.507, 10.514], [8.586, 8.847, 16.696], [4.708, 3.756, 14.242], [0.829, 4.713, 15.116], [10.409, 7.84, 13.042], [8.969, 2.865, 18.122], [7.429, 4.607, 17.875]]}, "structure_after_r2SCAN": {"cell_angstrom": [10.5, 10.5, 29.0], "elements": "O Si O O O Si Si Si Si O O Si O O O O Si O O O O O O Si O Si O O O O O Si O O O O Si O O Si O O Si O Si Si O O O Si Si Si Si O Si Si O Si O O O Si Si O O O O O O O O O O Hf O O O Hf Hf Hf O O O Hf O O O O Hf Hf Hf Hf O Hf Hf O O O O O Hf Hf O O O Hf Hf Hf O O O O O O O Hf O O O O O O O Hf O O Hf Hf Hf O O Hf O O O O Hf O O O O O O Hf Yb O O Yb O Yb Yb Sr O O O O Sr O Yb O O Yb O", "tags": "1001110111111100000110001101011101111010101110000101000111010000011100012222111221212111111121221122212122212222111211122112121221112211221122121111111111111111111", "positions_angstrom": [[6.666, 1.929, 10.464], [4.524, 10.298, 5.785], [1.972, 4.996, 6.331], [4.591, 3.712, 10.574], [2.92, 8.414, 11.863], [1.692, 4.648, 12.107], [3.104, 3.962, 6.901], [9.911, 6.8, 12.151], [7.931, 1.036, 11.001], [1.148, 8.874, 9.803], [8.379, 6.47, 12.594], [2.26, 9.464, 10.878], [3.101, 10.25, 15.233], [7.128, 4.467, 10.736], [4.598, 0.019, 7.423], [3.506, 0.895, 5.122], [0.924, 6.164, 6.796], [7.426, 4.479, 6.178], [9.435, 8.549, 8.495], [0.324, 5.488, 12.393], [7.241, 10.318, 11.851], [1.912, 10.171, 6.727], [0.801, 6.593, 8.365], [9.848, 1.529, 6.129], [1.495, 10.514, 11.852], [6.868, 6.955, 12.933], [3.828, 8.836, 5.561], [9.046, 1.845, 11.8], [4.62, 3.964, 6.234], [1.323, 3.119, 12.26], [4.47, 6.315, 9.849], [0.114, 7.749, 9.306], [3.237, 8.404, 8.079], [5.935, 3.167, 12.746], [2.802, 5.152, 13.243], [6.085, 7.328, 11.574], [6.064, 3.277, 11.174], [7.57, 10.186, 7.378], [4.233, 2.208, 15.153], [2.565, 8.672, 6.605], [7.052, 8.441, 13.659], [9.697, 3.078, 6.536], [4.495, 0.594, 15.052], [6.104, 5.97, 13.976], [5.727, 7.311, 9.999], [2.15, 1.126, 6.005], [9.974, 0.565, 7.442], [9.91, 5.659, 6.412], [6.497, 2.114, 6.765], [3.723, 4.897, 9.88], [7.138, 0.727, 6.195], [6.778, 10.054, 13.366], [8.919, 4.444, 6.884], [8.658, 4.427, 8.502], [4.135, 9.626, 8.708], [7.275, 4.987, 9.222], [5.389, 8.792, 9.401], [2.22, 5.764, 14.695], [6.092, 4.233, 8.38], [3.253, 10.356, 9.844], [2.488, 2.455, 6.901], [8.942, 10.105, 8.26], [6.124, 3.7, 6.837], [1.508, 7.546, 6.122], [8.492, 1.073, 5.35], [6.988, 6.593, 9.195], [8.73, 0.348, 9.699], [9.898, 7.038, 10.552], [3.309, 4.565, 8.366], [6.03, 0.002, 5.249], [0.724, 1.404, 5.272], [2.31, 5.011, 10.661], [3.732, 3.391, 21.942], [5.483, 4.508, 22.223], [0.236, 5.918, 21.741], [5.476, 5.879, 23.692], [1.971, 4.674, 20.153], [7.025, 1.056, 19.65], [3.794, 5.308, 19.495], [7.235, 1.925, 23.333], [7.233, 0.668, 21.751], [7.242, 10.134, 18.282], [1.982, 0.629, 23.705], [7.122, 5.732, 19.631], [7.23, 8.642, 21.934], [7.666, 7.587, 18.999], [1.914, 10.374, 20.087], [7.858, 10.643, 14.425], [0.146, 0.926, 19.638], [5.054, 2.508, 17.241], [9.204, 8.853, 18.492], [1.368, 0.701, 16.546], [3.721, 5.919, 21.742], [0.329, 5.735, 19.537], [8.986, 4.507, 22.226], [8.979, 5.881, 23.693], [3.183, 1.159, 17.603], [5.147, 1.703, 19.225], [8.988, 0.629, 23.703], [5.483, 0.63, 23.706], [5.48, 9.76, 22.233], [3.712, 10.725, 19.333], [3.73, 0.667, 21.749], [3.852, 3.896, 18.024], [0.235, 3.392, 21.944], [3.726, 7.17, 23.327], [1.983, 4.509, 22.23], [7.76, 0.593, 16.426], [0.234, 0.669, 21.745], [0.229, 8.643, 21.937], [5.486, 3.072, 23.753], [1.975, 8.322, 23.756], [8.999, 4.895, 20.07], [5.605, 4.472, 20.133], [9.09, 9.984, 20.137], [3.734, 1.922, 23.333], [5.52, 9.845, 20.116], [2.63, 6.319, 18.21], [3.462, 5.343, 15.682], [1.986, 3.071, 23.76], [5.481, 8.319, 23.755], [5.256, 6.823, 19.422], [5.645, 0.514, 16.239], [7.228, 7.172, 23.322], [0.743, 2.23, 18.22], [7.226, 5.918, 21.737], [5.863, 8.497, 18.555], [8.981, 9.76, 22.229], [0.235, 1.92, 23.333], [10.576, 4.786, 17.865], [2.247, 7.389, 14.837], [6.814, 5.9, 16.097], [7.237, 3.393, 21.939], [8.976, 8.322, 23.754], [9.19, 1.925, 16.261], [5.952, 3.995, 15.948], [1.979, 9.76, 22.23], [3.728, 8.642, 21.943], [3.958, 9.089, 18.14], [1.405, 2.345, 15.593], [1.98, 5.88, 23.704], [8.984, 3.072, 23.76], [0.033, 7.543, 18.969], [0.229, 7.174, 23.327], [3.432, 7.494, 16.715], [7.047, 2.157, 17.752], [5.618, 7.397, 16.749], [1.839, 9.183, 13.648], [8.419, 6.7, 15.471], [9.172, 8.571, 14.748], [1.806, 3.928, 16.998], [10.109, 2.881, 14.056], [0.46, 9.955, 15.15], [8.849, 1.996, 19.63], [5.259, 10.519, 13.694], [0.13, 10.266, 18.001], [0.572, 1.715, 10.534], [8.642, 9.273, 16.598], [4.775, 4.097, 14.206], [0.934, 4.974, 15.181], [10.439, 8.048, 13.031], [9.022, 3.31, 17.948], [7.506, 5.041, 17.8]]}, "run_times": ["melt and quench of 2 cells with the learned potential PET-MAD, 64 runs (163 atoms): 2,283 to 5,986 s each on 4 vCPUs (AMD EPYC, Intel Xeon).", "r²SCAN relaxation in VASP, 127 runs (163 atoms): 1,312 to 5,011 s each on 16 vCPUs (AMD EPYC, Intel Xeon).", "HSE06 single point in VASP, 4 runs (163 atoms): 970 to 1,998 s each on 16 vCPUs (AMD EPYC)."]}